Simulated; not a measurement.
{"formula": "ScSI", "space_group": "Pmmn", "property": "relaxed structure and ground state", "method": {"name": "optB86b-vdW", "program": "VASP 6.6.1", "in_general": "The crystal is relaxed with density functional theory in VASP, a plane-wave PAW code, using optB86b-vdW, a nonlocal van der Waals functional, with spin. DFT starts from a learned potential's guess (PET-MAD or PET-OMat) where that lies near the starting structure, and from the starting structure too where the guess goes far. A few collinear magnetic orders are tried wherever a moment survives, and the relaxation keeps the starting symmetry unless such an order lowers it. All this is at 0 K, for perfectly ordered crystals, without zero-point energy, spin–orbit coupling or a Hubbard U. VASP gives the energies, forces and stresses, and our own optimiser moves the atoms and the cell, with the stress corrected for the finite cutoff.", "caveats": ["Spin–orbit coupling, which is left out, may narrow this gap. In our tests on 207 iodides, pooled over methods from PBE and r²SCAN to hybrids and G₀W₀, it took 0.2 eV off the gap in the median, and up to 0.5."]}, "values": {"volume_Å3_per_atom": 29.11, "density_g_per_cm3": 3.88, "formation_energy_eV_per_atom": -1.714, "band_gap_eV": 1.57, "least_direct_gap_eV": 1.63, "magnetic_order": "none"}, "structure": {"origin_choice": 2, "cell": {"a": 3.885, "b": 5.07, "c": 8.865}, "sites": [["Sc", "2a", 0.25, 0.25, 0.1111], ["S", "2b", 0.25, 0.75, 0.0798], ["I", "2b", 0.25, 0.75, 0.6496]], "relaxed_in": "optB86b-vdW", "starting_structure": "a calculated one, made by putting other elements into a structure from the Materials Project or the Crystallography Open Database and relaxing it with the learned potential PET-OMat", "before_relaxation": {"space_group": "Pmmn", "origin_choice": 2, "cell": {"a": 3.927, "b": 5.105, "c": 10.147}, "sites": [["Sc", "2a", 0.25, 0.25, 0.0992], ["S", "2b", 0.25, 0.75, 0.0671], ["I", "2b", 0.25, 0.75, 0.6909]]}}, "notes_on_the_results": {"notes": ["Relaxed ScSI: space group Pmmn, 6 atoms in the primitive cell, 29.11 Å³ per atom, 3.88 g/cm³", "Neighbours: Sc has 4 S (2 at 2.55 and 2 at 2.58 Å) and 2 I at 2.88 Å [ScS₄I₂ octahedron, angles 85 to 98°]. S has 4 Sc (2 at 2.55 and 2 at 2.58 Å). I has 2 Sc at 2.88 Å (85° apart). The shortest Sc–Sc distance is 3.75 Å.", "The strongest bonds, judged by their lengths, form layers, and the shortest contact between those is I–I at 4.15 Å.", "DFT ends in this structure both from the starting structure and from a learned potential's guess.", "Formation energy: −1.714 eV per atom, from hcp Sc (space group P6_3/mmc), orthorhombic S₈ (space group Fddd) and solid I₂ (space group Cmce).", "Magnetism: no moments survive from a start with parallel spins.", "Band gap (optB86b-vdW): 1.57 eV, indirect, from Γ to a point near k = (0.19, 0.01, 0.5). The least direct gap is 1.63 eV, at Γ. Spin–orbit coupling, which is left out, may narrow this gap. In our tests on 207 iodides, pooled over methods from PBE and r²SCAN to hybrids and G₀W₀, it took 0.2 eV off the gap in the median, and up to 0.5. Here k is in the reciprocal axes of the conventional cell."]}, "run_times": {"this_calculation": ["VASP, optB86b-vdW single point, 2 runs (6 atoms, 24 k-points, spin-polarised, light settings): 31 to 37 s each on 16 vCPUs.", "The learned potential PET-OMat, finite-difference Hessian to precondition DFT's relaxation, 5 runs (6 atoms): 8 to 11 s each on 4 vCPUs (AMD EPYC), summing to 48 s.", "VASP, optB86b-vdW relaxation, 5 runs (6 atoms): from 59 s (16 k-points, 3 steps) to 2.8 min (24 k-points, 6 steps) on 16 vCPUs, summing to 10 min.", "VASP, optB86b-vdW single point with band energies (6 atoms, 60 k-points, bands at 149 k-points): 97 s on 16 vCPUs (AMD EPYC).", "Together these used 3.5 vCPU-hours."]}}